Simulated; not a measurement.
{"formula": "Sr2SnO4", "space_group": "I4/mmm", "property": "point defect", "of": {"defect": "Sn vacancy"}, "method": {"name": "r²SCAN supercell at one k-point, searched from several starting structures in PBEsol, corrected for its size, and set against HSE06's band edges", "program": "VASP 6.6.1, with our DFT code for the band edges and the permittivity, and pydefect 0.10.1 for the correction", "known_error": "This sort of defect wasn't checked systematically, but donors' levels deeper than 0.1 eV were 0.4 eV from measured ones on average, and anion vacancies' 0.6 eV; formation energies were 0.5 eV off for Schottky and Frenkel pairs, nearly all in halides, and a like calculation of neutral oxygen vacancies was 0.8 eV off."}, "notes": ["Charges from +4 to −4 were calculated, in a supercell of 63 atoms whose images lie 10.7 Å apart. There, at one mean-value k-point, away from Γ, VASP relaxed 41 defect structures with PBEsol, and then, with r²SCAN, the best at each charge that the defect held. A relaxation stops, often at its first step in the second functional, once it is predicted to gain under 4 meV more in the first or 8 meV in the second, and that gain is counted. One that runs out of steps may have up to 50 meV left. The size correction (after Kumagai and Oba) uses a static permittivity of 12 to 28 by axis.", "Only the nearest neighbours are listed, so longer bonds may be left out.", "The remaining notes are on the crystal's structure and ground state.", "The gap in r²SCAN is typically 20 to 30% too narrow, by our tests."], "caution": "Some of these results are doubtful; see the notes after them.", "values": {"stable_charges": null, "transition_levels": null, "formation_energy_with_fermi_level_at_valence_band_top_eV": null, "formation_energy_with_fermi_level_in_mid_gap_eV": null}, "structure": {"cell": {"a": 4.057, "c": 12.622}, "sites": [["Sr", "4e", 0, 0, 0.3537], ["Sn", "2a", 0, 0, 0], ["O", "4c", 0, 0.5, 0], ["O", "4e", 0, 0, 0.1633]], "relaxed_in": "r²SCAN", "starting_structure": "a calculated one from the Materials Project"}, "ground_state": {"method": "r²SCAN", "program": "our DFT code", "energy_above_hull_meV_per_atom": 6, "magnetic_order": "none"}, "notes_on_the_results": {"notes": ["The band edges are HSE06's, by our DFT code, 4.5 eV apart. Aligned by the mean electrostatic potential, HSE06's valence-band top lies 0.77 eV below r²SCAN's, and its conduction-band bottom 0.14 eV above r²SCAN's, whose gap is 3.60 eV with the supercell's settings. These values leave out spin–orbit coupling, which hardly changes the ground state's gap. Unless it is said below, a deep level stays put while those edges move, so its depth changes by that edge's shift.", "The defect's levels aren't settled, since at a charge of −1 a run didn't finish or didn't settle, and at a charge of −2 the whole cell rearranged. Started from the same rearrangement, the perfect supercell gains nothing that matters in PBEsol, so the rearrangement is the defect's own, and reaches too far for this cell.", "The study goes on without counting those runs of the defect, so none of the numbers below is settled. That leaves no calculated state at a charge of −1, though one there may be stable. It may lie far lower, so any formation energy below may be far too high, and any charge beyond those that were calculated is a guess. As the Fermi level rises through the gap, the defect's charge goes from +4 to +3, then +1, then 0, then −3, then −4. (+4/+3) lies 0.18 eV above the valence-band top and 4.33 eV below the conduction-band bottom. (+3/+1) lies 1.07 eV above the valence-band top and 3.44 eV below the conduction-band bottom. It takes more than one electron at once (negative U), and there the charge +2 lies 0.27 eV higher. (+1/0) lies 1.27 eV above the valence-band top and 3.24 eV below the conduction-band bottom. (0/−3) isn't settled: at a charge of −1, a state that holds its hole may be missing. The charge of 0 may not be stable at all, since the state at a charge of −1 may lie lower. (−3/−4) lies 2.60 eV above the valence-band top and 1.91 eV below the conduction-band bottom: its hole traps itself on a single O (one with 5 Sr neighbours). That comes from the closed shell's own orbital, counted from the band edge, which avoids the self-interaction that spreads such a carrier. This level moves with that edge, so HSE06's shift is no part of its depth.", "At a charge of −4, its 6 nearest O (at first 2.03 to 2.06 Å away) move by 0.1 to 0.3 Å outwards. At a charge of 0, one O atom nearby moves 2.2 Å, into the empty site, and then has 2 O at 1.50 Å. At a charge of +1, with one unpaired electron and 76% of the atoms' spin on two O, one O atom nearby moves 2.0 Å, into the empty site, and then has 2 O at 1.46 Å. At a charge of +3, with one unpaired electron and 83% of the atoms' spin on three O, one O atom nearby moves 2.0 Å, into the empty site, and then has 2 O at 1.45 Å, while one other O atom moves 1.1 Å, and 5 atoms have between them formed 3 O–O bonds of 1.41 to 1.45 Å. At a charge of +4, one O atom nearby moves 2.0 Å, into the empty site, and then has 2 O at 1.39 Å, and 5 atoms have between them formed 3 O–O bonds of 1.36 to 1.39 Å. At a charge of −3 the defect has the trapped hole. 82% of its orbital is on one O, with 9% on one Sr nearby. The O's 5 bonds to Sr, of 2.27 to 2.58 Å, lengthen by between 0.02 and 0.22 Å.", "Formation energy, not settled: 3.48 eV with the Fermi level in mid-gap (2.10 eV at the valence-band top and −5.19 eV at the conduction-band bottom), under the conditions of growth that favour the defect most, with a chemical potential, counted from the element at 0 K, of −4.35 eV for Sn, in equilibrium with O₂ gas at 1000 K and 1 bar and solid SrO from the Materials Project. Under the conditions that favour it least, it costs 4.35 eV more. Where the energy is below zero, the defect would form until it had moved the Fermi level.", "At a charge of −3 the defect can capture an electron from the conduction-band bottom, which frees 1.91 eV. Its luminescence isn't settled, since its levels aren't, so these numbers are only for information. The atoms then move, by 5.6 amu^½ Å in mass-weighted distance, and give 1.06 eV to phonons, so the emission peaks at 0.85 eV. Of that relaxation, 0.32 eV is the correction for the cell's size, mostly for the ions' polarisation beyond it. The motion and its forces are only those within the cell. By the forces that set off that motion, the phonons' mean energy is 34 meV, and so the Huang–Rhys factor is 32. That makes the band 0.44 eV wide at half its height in the cold, and 0.59 eV at 300 K. The two states' parabolas cross 0.17 eV up, which is the classical barrier to capture without light. Any error in HSE06's gap passes into these energies.", "At a charge of 0, −1 and −2 at least one starting structure didn't settle, or rearranged the whole cell, and is left out. At a charge of −2 or above, the vacancy's holes can bond the anions around it in many ways. So further starting structures brought those anions together, or moved one towards the empty site. The most promising new structures, if any, were also relaxed in r²SCAN, and count where it finds them clearly lower. A still lower one isn't ruled out. That near the valence-band top, and at so high a charge, (+4/+3) may not lie in the gap at all, given the error of the correction for the cell's size.", "These further numbers aren't settled. Another state at a charge of −2 isn't counted, since the whole cell rearranged. If it is counted, then by r²SCAN's own states, at +4, +3, +2, +1, 0, −2, −3 and −4, without the trapped one, (0/−2) lies 1.41 eV above the valence-band top, and (−2/−4) lies 2.16 eV above the valence-band top. With a calculated band mass of 1.4 free-electron masses, a hydrogen-like model would bind the hole at a charge of −1 by roughly 0.17 eV.", "The remaining notes are on the crystal's structure and ground state.", "The crystal lies 6 meV per atom above another structure of this formula, one from the Materials Project in space group P4_2/ncm."]}, "run_times": {"this_property": ["Our DFT code, r²SCAN single point (7 atoms, 100 k-points): 3 s on 4 vCPUs (AMD EPYC).", "Our DFT code, HSE06 single point with band energies (7 atoms, 75 k-points, bands at 2 k-points): 16 s on 16 vCPUs (AMD EPYC).", "Our DFT code, r²SCAN single point with band energies (7 atoms, 243 k-points, bands at 4 k-points): 4 s on 4 vCPUs (AMD EPYC).", "Our DFT code, r²SCAN DFPT Γ-point phonons, permittivity and Born charges with their ground state (7 atoms, 100 k-points, further k-points of its own for the field's response): 16 s on 4 vCPUs (AMD EPYC).", "pydefect, finite-size charge corrections, 47 runs: 2 to 4 s each on 4 vCPUs, summing to 1.9 min.", "Its runs, timed or not, include those on the perfect crystal, and any on an element, but not those behind its hull of competing phases."]}}